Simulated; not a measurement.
{"formula": "K2Pu3O8(TeO3)2", "space_group": "P-1", "property": "refractive index and optical absorption", "method": {"name": "r²SCAN by independent particles, moved to HSE06's gap, without excitons, local fields, phonons or spin–orbit coupling", "program": "dft", "known_error": "We have no test on magnets, and in our tests on 54 other crystals with direct gaps over 1.2 eV, it missed the refractive index measured below the gap by 3% on average."}, "notes": ["Spin–orbit coupling, which is left out, splits a partly filled f shell, and may change the gap and this spectrum markedly.", "The onsets share the error of HSE06's gap. We have no test on such magnets, and in our tests on four magnetic dioxides of actinides HSE06 missed the measured gap by 0.3 eV on average.", "Coordinates of k are in the reciprocal axes of the conventional cell.", "The remaining notes are on the crystal's structure and ground state.", "A partly filled 5f shell has several states in r²SCAN, and a calculation can end in one that is up to 0.1 eV per atom above the lowest, with another gap and another ranking of the magnetic orders.", "r²SCAN puts the filled 5f levels of plutonium too high and the empty ones too low, so the real gap may be much wider than r²SCAN's, as it was by 1.5 to 2 eV in our tests of three dioxides.", "With spin–orbit coupling a gap in r²SCAN is usually too narrow, so it needn't be nearer the real one than the gap without.", "r²SCAN can choose the wrong magnetic order, or give one to a crystal that really has none."], "caution": "The crystal's structure or ground state is in some doubt; see the notes after the results.", "structure": {"cell": {"a": 6.962, "b": 6.787, "c": 8.06, "alpha": 102.81, "beta": 100.9, "gamma": 100.39}, "sites": [["K", "2i", 0.2917, 0.6013, 0.1679], ["Pu", "1a", 0, 0, 0], ["Pu", "2i", 0.3991, 0.8319, 0.7696], ["Te", "2i", 0.1537, 0.3135, 0.4745], ["O", "2i", 0.0343, 0.2243, 0.9169], ["O", "2i", 0.038, 0.7875, 0.7417], ["O", "2i", 0.1954, 0.599, 0.4892], ["O", "2i", 0.3172, 0.994, 0.0252], ["O", "2i", 0.3595, 0.2692, 0.363], ["O", "2i", 0.3996, 0.0514, 0.6842], ["O", "2i", 0.3917, 0.606, 0.8493]], "relaxed_in": "r²SCAN", "starting_structure": "a guess, made by putting other elements into another crystal's structure, and relaxing or resizing it with learned potentials"}, "values": {"refractive_index_at_long_wavelengths": 1.99, "electronic_permittivity": 3.97, "refractive_index_at_589_nm": 2.11, "refractive_index_at_589_nm_by_polarisation": {"at 14° from c": 1.99, "at 32° from b": 2.08, "at 6° from a": 2.24}, "birefringence_at_long_wavelengths": 0.156, "birefringence_at_589_nm": 0.245, "abbe_number": null, "onset_of_direct_absorption_at_1_per_μm_eV": 2.71, "onset_above_band_gap_eV": 0.02, "onset_of_direct_absorption_at_10_per_μm_eV": 2.73, "direct_absorption_at_589_nm_per_μm": 0, "efficiency_of_an_ideal_solar_cell_0.5_μm_thick_by_direct_absorption_percent": 8.5}, "ground_state": {"method": "r²SCAN", "program": "dft", "energy_above_hull_meV_per_atom": 20, "magnetic_order": "ferromagnetic", "kind_of_order_is_decided_in_this_method": false}, "notes_on_the_results": {"notes": ["Every transition is moved up by 1.65 eV, which makes the least direct gap 2.71 eV, as in HSE06. The band gap in HSE06 is 2.69 eV, and without phonons nothing is absorbed between the two.", "The transition across r²SCAN's least direct gap, at a point near k = (0, 0.17, 0.13), is forbidden or nearly so: its Kane energy 2|p|²/m is under 0.01 eV. No transition at that point up to 3.0 eV higher has a mean Kane energy of 1 eV. But absorption is strong just above that gap, so the transition across the least direct gap doesn't describe the edge.", "Some polarisation reaches 1 per μm at 2.71 eV, and at 3.69 eV all of them do, a spread of 0.98 eV. The first polarisation lies at 8° from a and the last at 27° from b, 87° apart.", "Up to 10 eV, the mean ε₂, smoothed by 0.1 eV, has peaks of 1.8 at 3.1 eV, 2.3 at 4.3 eV and 3.8 at 7.4 eV.", "The mean index rises by 0.1748 from 656 to 486 nm, for an Abbe number of 6.3, which doesn't count, since the crystal absorbs at or near those wavelengths.", "Sunlight (AM1.5G) offers 4.1 mA/cm² above the band gap of 2.69 eV, of which a film 500 nm thick on a mirror, with no reflection at its front, absorbs 3.9. With only the radiative loss of a perfect absorber with that gap, a film's efficiency would be 8.5%. That is as uncertain as the absorption near the edge.", "The shift exceeds the gap that it corrects, so the strength of the absorption near the edge is uncertain. Where that absorption is strong, the index is uncertain too, even at long wavelengths. In a magnet one shift for all transitions is crude, and those within an ion's own shell, which colour many such crystals, are missing. Local fields, which are strong in a molecule or a molecular ion, would lower the index most along its bonds, and can halve the birefringence. With Pu, spin–orbit coupling could lower the edge by anything from almost nothing to about 1.2 eV, and no value from this spectrum is corrected for that. If p, d or f levels of Pu and Te form a band edge, spin–orbit coupling mixes them, which can brighten a weak or forbidden transition, though not one that parity forbids, and can shrink the spread between polarisations. r²SCAN misplaces the f levels of Pu, so the transitions from or to them are unreliable.", "The remaining notes are on the crystal's structure and ground state.", "The ground state's moments on plutonium are the spins alone, without the orbital moments that spin–orbit coupling brings. The real moments on plutonium, and their order, may be quite different, or they may vanish.", "The magnetic order is undecided, since the lowest states are too close to rank with confidence."]}, "run_times": {"this_property": ["HSE06 single point with band energies, 2 runs (21 atoms, 3×3×3 k-mesh, bands at 8 k-points, spin-polarised): 14 to 15 min each on 16 vCPUs (AMD EPYC).", "PBEsol+U single point, with its SCF unconverged (21 atoms, 8 k-points, spin-polarised): 3.1 min on 4 vCPUs (Intel Xeon).", "PBEsol+U single point, 2 runs (21 atoms, 8 k-points, spin-polarised): 34 s to 2.6 min each on 4 vCPUs.", "PBEsol+U search for the lowest filling of the orbitals (21 atoms, 8 k-points, spin-polarised, light settings): 4.1 min on 4 vCPUs (AMD EPYC).", "r²SCAN single point with independent-particle optics, 2 runs (21 atoms, 144 k-points, spin-polarised): 2.2 min (1 k-point for the optics, 65 empty bands) and 37 min (108 empty bands, k·p interpolation between the k-points) on 16 vCPUs.", "Together these used 19 vCPU-hours."]}}